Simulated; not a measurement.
{"material": "amorphous TiO₂", "defect": "Os in place of Ti", "method": "These results are calculated by density functional theory, in the hybrid HSE06 unless a key names another functional. The film is modelled by 6 periodic cells, with no surface, which were chosen from 8 for a low energy and a wide gap. First the learned potential PET-MAD-S 1.6 quenched them from the melt at about 50 K/ps, with springs to keep hot anions from pairing. r²SCAN then aged each by keeping whichever of over 100 local disturbances lowered it, and r²SCAN+rVV10 relaxed it to zero stress. Plain r²SCAN then relaxed its atoms once more. Each site is a random Ti atom of a cell. The film only relaxes about the defect, and isn't melted or annealed with it, so an impurity that was there during growth may be bonded otherwise. Our plane-wave PAW DFT code relaxed each charge at fixed volume and spin, first in r²SCAN (500 eV) from distorted starts and from the neighbouring charges' structures, and then in HSE06 (450 eV) from the best of those, at Γ. Spin–orbit coupling and zero-point motion are left out. Charged cells have Kumagai and Oba's correction, and vertical levels that of Gake et al., both in our own code, with the film's dielectric constants from perturbation theory in r²SCAN, at Γ in one to three of its cells.", "known_error": "In our tests, mostly on vacancies, H and main-group guests in oxides and nitrides, a site's thermodynamic level in HSE06 moved by 0.05 eV in VASP at the same structures (root mean square), by 0.2 in a cell four times as large, and by 0.2 with 60% more starts, which moved a mean of six sites by 0.1. Most hardly moved, and a few by 1 eV or more. Those starts moved HSE06's vertical levels by 0.4 eV, and formation energies in both HSE06 and r²SCAN by 0.2, apart from two sites in Si₃N₄. Where we compared them, HSE06's gaps of such cells lay from about 1.5 eV under measured ones (SiO₂ and AlN) to about 1 over (Nb₂O₅), so whether a level near an edge is in a real film's gap isn't settled.", "check_against_measurements": "In HSE06, eleven vertical levels in amorphous oxides were 0.9 eV from measured absorption, photoemission and detrapping energies (root mean square), which misses our bar of 0.6, though an absorption also has the attraction that these leave out. The error in a change was 1.2 eV, against 2.1 for predicting none. HSE06's thermodynamic levels in two silicate glasses failed against redox potentials in melts: under 80% of pairs were in order, and changes were worse than predicting none. A melt compensates each charge and these cells don't, and the errors follow the defect's charge, by about 1 eV for each unit.", "definitions": "A level is the Fermi level at which two relaxed charges are equal in energy, whatever barrier lies between them. A vertical level keeps the atoms of its first charge, and has no attraction between electron and hole. Each method's edges are its own highest filled and lowest empty levels of the same cell with nothing added. They can be tail states, and they and the film's own traps can lie on the miscoordinated atoms that a fast quench leaves. U is the level at which a charge gains an electron less that at which it loses one. It is given only at sites where every carrier is on or beside the defect, and the spin on the Os changes in both steps with no bond between anions made or broken, so its mean needn't be the difference of the mean levels. A carrier counts as spread if under about half of it lies in a sphere of 15 atoms' volume. So small a cell can't hold a shallow, hydrogen-like state. A state with no unpaired electron is spin-restricted. Each method has its own state of each charge, which is the lowest that it found, except that one with a spread carrier has to be 0.7 eV lower to count, and one with a carrier trapped elsewhere 0.5 eV. Charges that weren't tried can be lower, as the film itself can trap further carriers. A bond is any contact within 0.45 Å of the covalent radii's sum that no third atom bridges at over 80°. Formation energies have the Fermi level at the method's own valence edge, and exchange atoms with hcp Os and ω-Ti. They leave out what the glass itself gained, where undoing the defect shows a gain. If the Os held all the change, its formal valence would be the charge plus 4. An atom's spin or share is that in its Voronoi cell.", "charges_tried": ["+2", "+1", "0", "−1", "−2"], "site": "3 of 6", "place_angstrom": [2.11, 5.84, 4.5], "bonds_of_the_Ti_that_was_there_in_r2scan": "O at 1.80, O at 1.85, O at 1.91, O at 1.92, O at 2.21 Å", "the_host_cells_atoms_by_number_of_bonds_in_r2scan": {"O": {"2": 15, "3": 51, "4": 6}, "Ti": {"5": 11, "6": 23, "7": 2}}, "structure_before_relaxing_made_from_the_r2scan_host": {"lattice_angstrom": [[10.487, 0.106, 0.014], [0.114, 10.981, 0.241], [0.017, 0.239, 10.713]], "positions_angstrom": {"O1": [6.76, 10.45, 10.22], "O2": [5.53, 4.83, 2.28], "O3": [4.77, 5.55, 10.15], "O4": [4.25, 8.07, 8.54], "O5": [6.57, 1.28, 1.33], "O6": [2.35, 3.66, 6.35], "O7": [2.44, 10.53, 4.53], "O8": [7.01, 5.62, 9.1], "O9": [0.89, 9.74, 0.11], "O10": [2.96, 9.18, 2.09], "O11": [5.14, 6.14, 7.32], "O12": [2.54, 11.28, 7.85], "O13": [1.26, 11.02, 2.43], "O14": [10.51, 5.24, 1.99], "O15": [5.25, 8.4, 5.93], "O16": [8.03, 5.24, 6.68], "O17": [10.33, 3.77, 10.89], "O18": [1.51, 1.32, -0.18], "O19": [10.34, 4.93, 7.31], "O20": [3.52, 6.74, 1.22], "O21": [10.3, 7.32, 6.8], "O22": [0.78, 2.41, 7.95], "O23": [7.03, 9.34, 4.1], "O24": [3.74, 6.77, 4.85], "O25": [6.07, 3.58, 7.82], "O26": [4.7, 3.18, 0.64], "O27": [0.74, 2.7, 3.22], "O28": [9.84, 6.08, 9.46], "O29": [2.83, 9.12, 6.83], "O30": [0.33, 7.08, 0.6], "O31": [8.21, 10.33, 1.95], "O32": [8.21, 3.77, 2.57], "O33": [4.35, 1.87, 6.59], "O34": [9.52, 1.55, 1.7], "O35": [2.28, 6.34, 6.64], "O36": [9.49, 0.78, 10.05], "O37": [1.32, 7.17, 3.48], "O38": [3.7, 0.89, 0.93], "O39": [1.83, 5.41, 9.43], "O40": [3.73, 10.24, 10.18], "O41": [3.15, 4.97, 3.31], "O42": [10.23, 10.97, 6.58], "O43": [1.46, 1.49, 5.5], "O44": [0.58, 9.13, 5.17], "O45": [6.75, 1.93, 5.93], "O46": [3.51, 2.12, 3.72], "O47": [2.32, 4.02, 0.86], "O48": [6.95, 8.31, 8.52], "O49": [8.75, 9.08, 10.48], "O50": [0.47, 4.95, 4.96], "O51": [6.54, 6.06, 4.81], "O52": [5.69, 9.83, 1.75], "O53": [7.14, 3.56, 0.11], "O54": [5.52, 7.39, 3.0], "O55": [8.14, 7.61, 2.1], "O56": [1.34, 7.93, 8.83], "O57": [5.59, 1.83, 9.49], "O58": [9.43, 2.62, 5.8], "O59": [5.1, 4.12, 5.14], "O60": [5.49, 11.17, 4.68], "O61": [5.88, 7.73, 0.26], "O62": [5.42, 10.62, 7.65], "O63": [3.34, 3.02, 9.01], "O64": [6.24, 2.22, 3.41], "O65": [7.73, 0.83, 7.91], "O66": [9.6, 9.26, 8.29], "O67": [8.37, 7.79, 5.57], "O68": [8.86, 3.25, 8.81], "O69": [8.22, 0.63, 4.18], "O70": [10.38, 9.05, 2.5], "O71": [9.11, 6.4, 3.88], "O72": [7.87, 10.01, 6.6], "Ti73": [10.1, 7.09, 2.41], "Ti74": [6.88, 0.27, 3.06], "Ti75": [0.61, 5.41, 10.81], "Ti76": [2.98, 2.71, 10.76], "Ti77": [8.49, 1.1, 5.98], "Ti78": [5.48, 0.38, 0.22], "Ti79": [4.95, 5.67, 3.89], "Ti80": [7.42, 7.51, 3.91], "Ti81": [9.43, 6.11, 5.74], "Ti82": [3.8, 7.49, 6.71], "Ti83": [4.58, 8.16, 1.65], "Ti84": [1.9, 1.37, 3.67], "Ti85": [1.07, 6.27, 8.04], "Ti86": [3.83, 9.94, 8.34], "Ti87": [7.85, 9.9, 8.75], "Ti88": [0.51, 3.39, 6.18], "Ti89": [2.47, 10.56, 0.81], "Ti90": [1.44, 9.22, 3.44], "Ti91": [6.04, 1.59, 7.64], "Ti92": [1.59, 10.61, 6.23], "Ti93": [5.01, 2.14, 4.78], "Ti94": [0.11, 8.61, 9.93], "Ti95": [6.15, 4.94, 6.49], "Ti96": [5.8, 7.1, 9.22], "Ti97": [2.7, 2.28, 7.46], "Ti98": [3.92, 4.97, 1.14], "Ti99": [9.79, -0.08, 1.13], "Ti100": [6.17, 9.84, 5.77], "Ti101": [9.58, 9.05, 6.4], "Ti102": [9.91, 3.35, 2.09], "Ti103": [5.78, 3.96, 9.72], "Ti104": [6.61, 3.27, 1.87], "Ti105": [8.69, 4.97, 8.52], "Ti106": [7.34, 8.94, 0.95], "Ti107": [10.29, 2.3, 9.58], "Os108": [2.11, 5.84, 4.5]}}, "gap_in_hse06_ev": 4.27, "gap_in_r2scan_ev": 3.01, "levels": [{"charges": "+2/+1", "above_valence_edge_in_hse06_ev": 2.15, "below_conduction_edge_in_hse06_ev": 2.12, "above_valence_edge_in_r2scan_ev": 1.58}, {"charges": "+1/0", "above_valence_edge_in_hse06_ev": 2.69, "below_conduction_edge_in_hse06_ev": 1.58, "above_valence_edge_in_r2scan_ev": 2.02}, {"charges": "0/−1", "above_valence_edge_in_hse06_ev": 3.18, "below_conduction_edge_in_hse06_ev": 1.08, "above_valence_edge_in_r2scan_ev": 2.4}, {"charges": "−1/−2", "above_valence_edge_in_hse06_ev": 3.63, "below_conduction_edge_in_hse06_ev": 0.64, "above_valence_edge_in_r2scan_ev": 2.75}], "vertical_levels": [{"from_charge": "+2", "to_charge": "+1", "above_valence_edge_in_hse06_ev": 3.17, "below_conduction_edge_in_hse06_ev": 1.1}, {"from_charge": "+1", "to_charge": "+2", "above_valence_edge_in_hse06_ev": 1.0, "below_conduction_edge_in_hse06_ev": 3.27}, {"from_charge": "+1", "to_charge": "0", "above_valence_edge_in_hse06_ev": 3.51, "below_conduction_edge_in_hse06_ev": 0.76}, {"from_charge": "0", "to_charge": "+1", "above_valence_edge_in_hse06_ev": 1.68, "below_conduction_edge_in_hse06_ev": 2.58}, {"from_charge": "0", "to_charge": "−1", "above_valence_edge_in_hse06_ev": 3.91, "below_conduction_edge_in_hse06_ev": 0.35}, {"from_charge": "−1", "to_charge": "0", "above_valence_edge_in_hse06_ev": 2.4, "below_conduction_edge_in_hse06_ev": 1.87}, {"from_charge": "−2", "to_charge": "−1", "above_valence_edge_in_hse06_ev": 2.79, "below_conduction_edge_in_hse06_ev": 1.48}], "u_by_charge_in_hse06_ev": {"+1": 0.54, "0": 0.49, "−1": 0.44}, "states_in_hse06": [{"charge": "+2", "unpaired_electrons": 2, "carriers": "on or beside the defect", "lowest_of_the_charges_tried_at_fermi_levels": "below 2.15 eV", "formation_energy_in_r2scan_ev": 4.51, "correction_included_in_hse06_ev": 0.34, "bonds_of_the_added_Os": "O at 1.73, O at 1.79, O at 1.90, O at 1.91, O at 1.96 Å", "atoms_with_most_spin": [{"atom": "Os108", "spin": 1.21}, {"atom": "O50", "spin": 0.22, "from_the_added_atom_angstrom": 1.9, "bonds": "Os at 1.90, Ti at 2.03, Ti at 2.11 Å"}, {"atom": "O41", "spin": 0.19, "from_the_added_atom_angstrom": 1.7, "bonds": "Os at 1.73, Ti at 2.25 Å"}, {"atom": "O37", "spin": 0.13, "from_the_added_atom_angstrom": 1.8, "bonds": "Os at 1.79, Ti at 2.23, Ti at 2.26 Å"}], "other_minima": [{"uncorrected_energy_over_this_in_hse06_ev": 0.09, "unpaired_electrons": 0}, {"uncorrected_energy_over_this_in_hse06_ev": 0.13, "unpaired_electrons": 2}], "unpaired_electrons_tried_in_either_method": [0, 2], "starts": {"HSE06": 3, "r²SCAN": 10}, "largest_force_ev_per_angstrom": 0.018, "relaxed_positions_of_atoms_that_moved_over_0.15_angstrom": {"O2": [5.42, 4.74, 2.33], "O20": [3.6, 6.6, 1.62], "O37": [1.32, 7.08, 3.65], "O41": [2.97, 4.76, 3.77], "Ti88": [0.43, 3.32, 6.33], "Ti98": [4.0, 4.96, 0.96], "Os108": [2.05, 5.86, 4.74]}}, {"charge": "+1", "unpaired_electrons": 3, "carriers": "on or beside the defect", "lowest_of_the_charges_tried_at_fermi_levels": "above 2.15 eV and below 2.69 eV", "formation_energy_in_r2scan_ev": 6.1, "correction_included_in_hse06_ev": 0.12, "bonds_of_the_added_Os": "O at 1.85, O at 1.92, O at 1.96, O at 1.98, O at 2.05, O at 2.08 Å", "atoms_with_most_spin": [{"atom": "Os108", "spin": 1.94}, {"atom": "O41", "spin": 0.36, "from_the_added_atom_angstrom": 1.8, "bonds": "Os at 1.85, Ti at 2.04, Ti at 2.63 Å"}, {"atom": "O50", "spin": 0.15, "from_the_added_atom_angstrom": 2.0, "bonds": "Os at 1.96, Ti at 2.00, Ti at 2.01 Å"}, {"atom": "O6", "spin": 0.13, "from_the_added_atom_angstrom": 2.0, "bonds": "Os at 1.98, Ti at 2.03, Ti at 2.06 Å"}], "other_minima": [{"uncorrected_energy_over_this_in_hse06_ev": 0.03, "unpaired_electrons": 1}], "unpaired_electrons_tried_in_either_method": [1, 3], "starts": {"HSE06": 2, "r²SCAN": 13}, "largest_force_ev_per_angstrom": 0.022, "relaxed_positions_of_atoms_that_moved_over_0.15_angstrom": {"O6": [2.34, 3.91, 6.1], "O14": [10.71, 5.14, 2.05], "O15": [5.07, 8.51, 5.89], "O24": [3.83, 6.51, 5.07], "O35": [2.17, 6.47, 6.74], "O37": [1.51, 7.05, 3.72], "O40": [3.57, 10.17, 10.17], "O41": [3.12, 4.86, 3.46], "O54": [5.37, 7.38, 3.06], "O55": [7.85, 7.63, 2.1], "O63": [3.28, 2.95, 8.88], "O70": [10.49, 8.88, 2.65], "Ti73": [10.48, 6.92, 2.63], "Ti85": [0.96, 6.32, 8.15], "Ti97": [2.71, 2.31, 7.29], "Ti98": [3.98, 4.93, 0.97], "Os108": [2.2, 5.5, 4.93]}}, {"charge": "0", "unpaired_electrons": 2, "carriers": "on or beside the defect", "lowest_of_the_charges_tried_at_fermi_levels": "above 2.69 eV and below 3.18 eV", "formation_energy_in_r2scan_ev": 8.12, "bonds_of_the_added_Os": "O at 1.91, O at 1.96, O at 2.05, O at 2.06, O at 2.10, O at 2.12 Å", "atoms_with_most_spin": [{"atom": "Os108", "spin": 1.44}, {"atom": "O50", "spin": 0.17, "from_the_added_atom_angstrom": 2.0, "bonds": "Os at 1.96, Ti at 2.00, Ti at 2.00 Å"}, {"atom": "O24", "spin": 0.14, "from_the_added_atom_angstrom": 1.9, "bonds": "Os at 1.91, Ti at 1.92, Ti at 1.99 Å"}], "other_minima": [{"uncorrected_energy_over_this_in_hse06_ev": 0.31, "unpaired_electrons": 0}, {"uncorrected_energy_over_this_in_hse06_ev": 0.44, "unpaired_electrons": 4}], "unpaired_electrons_tried_in_either_method": [0, 2, 4], "starts": {"HSE06": 3, "r²SCAN": 14}, "largest_force_ev_per_angstrom": 0.017, "relaxed_positions_of_atoms_that_moved_over_0.15_angstrom": {"O6": [2.34, 3.86, 6.13], "O14": [10.69, 5.16, 2.03], "O15": [5.08, 8.5, 5.9], "O24": [3.84, 6.49, 5.06], "O37": [1.51, 7.09, 3.62], "O40": [3.58, 10.19, 10.15], "O41": [3.3, 4.97, 3.22], "O54": [5.35, 7.36, 3.02], "O55": [7.86, 7.63, 2.1], "O70": [10.48, 8.93, 2.61], "Ti73": [10.47, 6.95, 2.59], "Ti97": [2.72, 2.36, 7.27], "Os108": [2.21, 5.53, 4.86]}}, {"charge": "−1", "unpaired_electrons": 1, "carriers": "on or beside the defect", "lowest_of_the_charges_tried_at_fermi_levels": "above 3.18 eV and below 3.63 eV", "formation_energy_in_r2scan_ev": 10.52, "correction_included_in_hse06_ev": -0.07, "bonds_of_the_added_Os": "O at 1.99, O at 2.02, O at 2.07, O at 2.08, O at 2.15, O at 2.19 Å", "atoms_with_most_spin": [{"atom": "Os108", "spin": 0.77}], "other_minima": [{"uncorrected_energy_over_this_in_hse06_ev": 0.35, "unpaired_electrons": 3, "carriers": "some trapped elsewhere in the film"}], "unpaired_electrons_tried_in_either_method": [1, 3, 5], "starts": {"HSE06": 2, "r²SCAN": 14}, "largest_force_ev_per_angstrom": 0.016, "relaxed_positions_of_atoms_that_moved_over_0.15_angstrom": {"O6": [2.35, 3.81, 6.18], "O14": [10.69, 5.16, 2.03], "O24": [3.83, 6.56, 5.02], "O37": [1.53, 7.15, 3.57], "O40": [3.58, 10.18, 10.12], "O41": [3.28, 4.97, 3.17], "O50": [0.25, 4.86, 4.92], "O54": [5.35, 7.38, 3.02], "O55": [7.84, 7.63, 2.09], "O70": [10.47, 8.95, 2.58], "O71": [9.18, 6.54, 3.8], "Ti73": [10.49, 6.97, 2.58], "Ti97": [2.68, 2.36, 7.3], "Os108": [2.16, 5.52, 4.82]}}, {"charge": "−2", "unpaired_electrons": 0, "carriers": "on or beside the defect", "lowest_of_the_charges_tried_at_fermi_levels": "above 3.63 eV", "formation_energy_in_r2scan_ev": 13.27, "correction_included_in_hse06_ev": -0.07, "bonds_of_the_added_Os": "O at 1.97, O at 2.09, O at 2.12, O at 2.16, O at 2.16, O at 2.17 Å", "other_minima": [{"uncorrected_energy_over_this_in_hse06_ev": 0.2, "unpaired_electrons": 2, "carriers": "some trapped elsewhere in the film"}, {"uncorrected_energy_over_this_in_hse06_ev": 0.5, "unpaired_electrons": 4, "carriers": "some trapped elsewhere in the film"}], "unpaired_electrons_tried_in_either_method": [0, 2, 4], "starts": {"HSE06": 3, "r²SCAN": 13}, "largest_force_ev_per_angstrom": 0.017, "relaxed_positions_of_atoms_that_moved_over_0.15_angstrom": {"O6": [2.4, 3.83, 6.18], "O14": [10.72, 5.13, 2.02], "O15": [5.13, 8.53, 5.99], "O20": [3.46, 6.69, 1.0], "O24": [3.86, 6.65, 5.11], "O37": [1.6, 7.17, 3.59], "O40": [3.58, 10.22, 10.13], "O41": [3.18, 4.92, 3.0], "O47": [2.33, 3.93, 0.73], "O50": [0.25, 4.84, 4.84], "O54": [5.16, 7.34, 3.0], "O55": [7.72, 7.6, 2.1], "O70": [10.49, 8.9, 2.58], "O71": [9.2, 6.56, 3.77], "Ti73": [10.57, 6.93, 2.6], "Ti79": [4.72, 5.57, 3.91], "Ti83": [4.46, 8.07, 1.58], "Ti88": [0.47, 3.41, 6.02], "Ti97": [2.68, 2.38, 7.29], "Os108": [2.25, 5.54, 4.85]}}]}